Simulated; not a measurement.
{"formula": "Mn6Co5Ga", "space_group": "Cmmm", "property": "orbital make-up of the electronic states", "method": {"name": "r²SCAN, with Löwdin's projections of the states", "program": "our DFT code", "known_error": "In our tests on 61 crystals, our DFT code and VASP agreed within 0.05 eV on a centre and 1 point on a share nine times in ten, but another choice of orbitals often changes a share by 10 to 60% of itself, and typically moves a centre by 0.1 eV, or by 0.3 for an early metal's d and 0.7 for a metal's p."}, "notes": ["Our DFT code projects the states on free atoms' orbitals, made orthogonal by Löwdin's method, and our own script averages over energy, so counts and shares are approximate.", "A shell's centre is the mean energy of the middle 80% of its filled states, over all its element's atoms, and its marks are the means around their 10% and 90% points. Its count includes its share of the bonds, so a formally empty shell has one too.", "Energies are from the Fermi level, and states are counted down to −12 eV, or −17 for Ga 4s and Ga 4p. A shell may have gaps between its marks, so its centre is a mean and needn't be a level. Weight in a distant band can pull a mark far out, and the centre too.", "Densities of states are of both spins, and are converged to about 5%, except beside narrow peaks and in dips. Those at the Fermi level are averaged over about 0.1 eV, so beside a steep edge they take in its tail.", "The rest of the states lies in shells that aren't named, such as most elements' outer s, or in no orbital, as between the atoms. Most metals' empty p shells aren't projected on, so their neighbours' counts and shares take in part of that weight.", "The remaining notes are on the crystal's structure and ground state.", "r²SCAN puts the magnetic metals Cr, Fe and Co too low in energy beside many of their compounds, so one that has been made can seem unstable, most of all where that element is among its competing phases.", "r²SCAN can give a metal moments that are too large, or that the real one lacks, and can choose the wrong order.", "r²SCAN's large moments on Mn made several metals' volumes over 5% too large in our tests."], "values": {"filled_shells": {"Mn 3d": {"electrons_per_atom": 5.7, "centre_eV": -2.11, "lower_mark_eV": -4.1, "upper_mark_eV": -0.6}, "Co 3d": {"electrons_per_atom": 7.8, "centre_eV": -1.82, "lower_mark_eV": -3.8, "upper_mark_eV": -0.6}, "Ga 4s": {"electrons_per_atom": 1.3, "centre_eV": -7.38, "lower_mark_eV": -9.0, "upper_mark_eV": -3.2}, "Ga 4p": {"electrons_per_atom": 2.9, "centre_eV": -3.4, "lower_mark_eV": -6.0, "upper_mark_eV": -1.0}}, "states_at_the_fermi_level_per_eV_per_atom": 0.39, "mean_states_per_eV_per_atom_in_ranges_from_the_fermi_level": {"−1.5 to 0 eV": 1.87, "−0.3 to 0 eV": 0.72, "0 to 0.3 eV": 0.38, "0 to 1.5 eV": 0.3}, "shares_at_the_fermi_level_percent": {"Mn 3d": 46, "Co 3d": 40, "Ga 4p": 3, "Ga 4s": 1, "the rest": 11}, "states_at_the_fermi_level_per_eV_per_atom_of_its_element": {"Mn 3d": 0.36, "Co 3d": 0.38, "Ga 4s": 0.025, "Ga 4p": 0.13}}, "structure": {"cell": {"a": 4.099, "b": 12.304, "c": 5.844}, "sites": [["Mn", "4k", 0, 0, 0.2326], ["Mn", "8n", 0, 0.3274, 0.2436], ["Co", "2b", 0.5, 0, 0], ["Co", "4i", 0, 0.1653, 0], ["Co", "4j", 0, 0.1639, 0.5], ["Ga", "2c", 0.5, 0, 0.5]], "relaxed_in": "r²SCAN", "starting_structure": "a calculated one from the Alexandria database"}, "ground_state": {"method": "r²SCAN", "program": "our DFT code", "energy_above_hull_meV_per_atom": 26, "magnetic_order": "ferromagnetic"}, "notes_on_the_results": {"notes": ["Within 1.5 eV of the Fermi level the density of states, per eV and atom and averaged over about 0.1 eV, is highest (2.62) at −1.30 eV. It stays above half of that from −1.93 to −0.38 eV, which reaches beyond those 1.5 eV. Within 1.5 eV of the Fermi level it is lowest (0.20) at +0.95 eV."]}, "run_times": {"this_property": ["Our DFT code, r²SCAN single point with density of states (12 atoms, 486 k-points, 3,179-point k-mesh for the density of states, spin-polarised): 1.8 min on 16 vCPUs (AMD EPYC)."]}}